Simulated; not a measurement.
{"molecule": "AsH2(vinyl)", "what": "How vinylarsine ionises, takes up an electron and breaks into ions, in the gas", "formula": "C2H5As", "ligands": {"vinyl": "vinyl"}, "about": "Each species is calculated as one molecule in vacuum, in its lowest form found. Molecules are chosen to fill series, and some have never been made.", "series": ["The ions of MH2(vinyl), in the gas", "The ions of AsH2X, in the gas", "The ions of AsHₙ(vinyl), in the gas", "The ions of AsH₃₋ₙ(vinyl)ₙ, in the gas", "Ions by the loss of H from MH2(vinyl), in the gas", "Ions by the loss of H from AsH2X, in the gas", "Ions by the loss of vinyl from MH2(vinyl), in the gas", "Ions by the loss of X from AsH2X, in the gas", "Ions by the loss of vinyl from AsHₙ(vinyl), in the gas"], "method": {"program": "PySCF 2.15.1, with density fitting. Our own code converges most of its orbitals, by direct minimisation, moves the atoms, and does some of its sums in a faster order.", "structures": "Relaxed in ωB97X-D3(BJ) and def2-TZVP (def2-SVP on C and H past 12 atoms), with core potentials beyond Kr, and with diffuse s and p functions for an anion. Differences of its forces gave the harmonic vibrations. Hirshfeld's charges and spins rest on spherical, spin-restricted Hartree–Fock atoms in their ground configurations, with fractional fillings.", "search": "A neutral's shapes, conformers and spins were searched with the learned potential OrbMol-v2, and then with DFT. Each ion was relaxed in its likely spins, first in def2-SVP, from the neutral's structure, from forms that the potential proposed and, with up to 8 atoms, from stretched and bent ones. It's the lowest form that any start reached, even if its bonds changed. Other isomers weren't searched for, and may lie lower.", "energies": "Differences of single points on those structures, with all electrons and scalar relativity (X2C), in x2c-TZVPPall with diffuse s, p and d functions (on H, x2c-TZVPall with a diffuse s). Each electronic state is the lowest found in ωB97X-D3(BJ), and the other methods start from it. Open shells are unrestricted, and so is a singlet where that was found to lower it. The main method is ωB97M-V, whose VV10 term is added after convergence, and B2GP-PLYP is a double hybrid. Each species has the spin that is lowest in ωB97M-V, unless all three other functionals put another lower. PBE0, and r²SCAN more so, tend to spread a hole or an extra electron too widely, which makes such ions too stable. An anion counts only if it holds its electron, in ωB97M-V and at its own structure, since the energy of one that doesn't depends on the basis.", "CCSD(T)": "On BHandHLYP's determinant of the same state, in x2c-QZVPPall with diffuse s to f functions (on H, x2c-TZVPPall with diffuse s and p). The empty orbitals are cut to the natural ones with fillings over about 10⁻⁴, and MP2 adds the rest. The valence is correlated, with the outer core of groups 1 to 12 and the filled d shell of groups 13 and 14. It isn't extrapolated to a complete basis.", "shared_terms": "Every method's value includes the same spin–orbit shift, from two-component X2C with Boettger's screening, in a split-valence basis, with 30% exact and 70% non-collinear Slater exchange, whose spin part is scaled where a transition metal's spin would otherwise change. In tests that scaling itself lowered a state by up to 0.14 eV (2% of an ionisation energy), and which states had it isn't recorded. The shift can also miss much of a degenerate level's lowering, which matters most in small radicals of heavy metals. Adiabatic values and thresholds are for 0 K, with the same unscaled zero-point energies. Vertical ones have none. An affinity is positive where the anion lies below the neutral.", "neutrals_whose_search_was_refined_in_PBE0-D3(BJ)_in_dft": ["AsH2(vinyl)", "AsH2", "C2H3"]}, "checks_against_measurements": ["On 58 measured vertical ionisation energies of main-group molecules (all closed-shell, and mostly halides, hydrides and organics), ωB97M-V is off by a mean of 0.14 eV (1.3%), which passes the limit of 3% that was set beforehand, as do its trends. It had no case like this one, so this counts as unchecked.", "On 34 measured adiabatic ionisation energies of main-group molecules (mostly small hydrides, halides and alkyls, and none of Ga, In, Sn or Zn), ωB97M-V is off by a mean of 0.16 eV (1.6%), which passes the limit of 3% that was set beforehand, as do its trends. It had no case like this one, so this counts as unchecked.", "On 16 measured thresholds of dissociative ionisation (of halomethanes, three hydrides and three carbonyls), ωB97M-V is off by a mean of 0.25 eV (2.1%), which passes the limit of 3% that was set beforehand, as do its trends. It had no case like this one, so this counts as unchecked.", "Vertical affinities and the other thresholds have no check of their own."], "check_of_the_search": "120 of these molecules, of up to 25 atoms, were drawn at random and calculated again from other starts, with twice the search. Of 63 main-group ones, 59 kept their ionisation energies and adiabatic affinity within 0.05 eV (about 0.5% of an ionisation energy), and in 1 a value changed by over 0.2 eV or only one search found the ion. Of 57 with a transition metal, 54 kept their ionisation energies and adiabatic affinity within 0.05 eV (about 0.5% of an ionisation energy), and in none a value changed by over 0.2 eV or only one search found the ion.", "check_in_a_second_code": "Psi4 1.11 repeated ωB97M-V's single points for 56 small molecules drawn at random, from its own first guess and with no search for the electronic state. Of 99 adiabatic ionisation energies and affinities, 88 agree within 0.02 eV (about 0.2% of an ionisation energy, or 1% of an affinity), and 9 differ by over 0.1 eV. In 8 of those Psi4's total energies are the higher, as they would be if it stopped in a higher state. The median difference is 0.3 meV. ", "ionisation": {"vertical_ionisation_energy": {"eV": {"ωB97M-V": 9.7, "PBE0-D3(BJ)": 9.65, "r²SCAN-D4": 9.63, "B2GP-PLYP-D3(BJ)": 9.69, "CCSD(T)": 9.76}, "agreement": "They agree on its sign, and span 0.13 eV (1% of ωB97M-V's).", "of_which_eV": {"spin–orbit": 0.0}}, "adiabatic_ionisation_energy": {"eV": {"ωB97M-V": 8.8, "PBE0-D3(BJ)": 8.7, "r²SCAN-D4": 8.67, "B2GP-PLYP-D3(BJ)": 8.76, "CCSD(T)": 8.86}, "agreement": "They agree on its sign, and span 0.19 eV (2% of ωB97M-V's).", "of_which_eV": {"zero-point": -0.01, "spin–orbit": 0.0}}, "the_ion's_relaxation_from_the_neutral's_structure_in_ωB97M-V_eV": -0.89, "the_orbital_that_is_emptied_in_ωB97M-V": {"percent_on": {"As 4p": 66, "As 4s": 14, "H 1s": 11, "C 2p": 8}, "rms_radius_Å": 1.6, "without_that_electron_it_is_a": "doublet"}}, "attachment": {"notes": ["At the neutral's structure, AsH2(vinyl)⁻ isn't bound in these calculations, so no vertical affinity is given.", "No form of AsH2(vinyl)⁻ was found that holds its electron and lies less than 1 eV above AsH2(vinyl), in ωB97X-D3(BJ) and without zero-point energy."]}, "breaking": {"a_threshold_is": "The least energy that an electron has to bring, for two parts at rest in their lowest forms. An ion can appear later than that, since no barrier or rate of breaking is calculated, and attachment happens only at the molecule's resonances, which aren't calculated either. A negative threshold means that the step gives out energy. To break a bond into neutrals or an ion pair, an electron usually has to excite the molecule first, which can take several eV more than the energy given. Only the breaks that are listed were calculated, and another, such as one within a ligand or the loss of H2 or HX, may need less.", "breaks": [{"parts": [{"species": "AsH(vinyl)", "name": "hydrido(vinyl)arsenic", "spins": {"AsH(vinyl)": "doublet", "AsH(vinyl)⁺": "singlet", "AsH(vinyl)⁻": "singlet"}, "in_ωB97M-V_eV": {"adiabatic ionisation energy": 8.08, "adiabatic electron affinity": 1.22}}, {"species": "H", "name": "hydrogen atom", "spins": {"H": "doublet", "H⁺": "singlet", "H⁻": "singlet"}, "in_ωB97M-V_eV": {"adiabatic ionisation energy": 13.45, "adiabatic electron affinity": 0.76}}], "thresholds": [{"bond dissociation energy at 0 K": "AsH2(vinyl) → AsH(vinyl) + H", "eV": {"ωB97M-V": 2.94, "PBE0-D3(BJ)": 2.84, "r²SCAN-D4": 2.82, "B2GP-PLYP-D3(BJ)": 2.89, "CCSD(T)": 2.96}, "agreement": "They agree on its sign, and span 0.14 eV (5% of ωB97M-V's).", "of_which_eV": {"zero-point": -0.25, "spin–orbit": 0.0}}, {"dissociative ionisation": "e⁻ + AsH2(vinyl) → AsH(vinyl)⁺ + H + 2 e⁻", "eV": {"ωB97M-V": 11.02, "PBE0-D3(BJ)": 11.01, "r²SCAN-D4": 11.11, "B2GP-PLYP-D3(BJ)": 10.93, "CCSD(T)": 11.11}, "agreement": "They agree on its sign, and span 0.18 eV (2% of ωB97M-V's).", "of_which_eV": {"zero-point": -0.23, "spin–orbit": 0.0}, "dissociation_energy_of_AsH2(vinyl)⁺_into_these_in_ωB97M-V_eV": 2.22}, {"dissociative ionisation": "e⁻ + AsH2(vinyl) → AsH(vinyl) + H⁺ + 2 e⁻", "eV": {"ωB97M-V": 16.39, "PBE0-D3(BJ)": 16.47, "r²SCAN-D4": 16.43, "B2GP-PLYP-D3(BJ)": 16.47, "CCSD(T)": 16.57}, "agreement": "They agree on its sign, and span 0.18 eV (1% of ωB97M-V's).", "of_which_eV": {"zero-point": -0.25, "spin–orbit": 0.0}, "dissociation_energy_of_AsH2(vinyl)⁺_into_these_in_ωB97M-V_eV": 7.59}, {"dissociative attachment": "e⁻ + AsH2(vinyl) → AsH(vinyl)⁻ + H", "eV": {"ωB97M-V": 1.72, "PBE0-D3(BJ)": 1.62, "r²SCAN-D4": 1.59, "B2GP-PLYP-D3(BJ)": 1.67, "CCSD(T)": 1.69}, "agreement": "They agree on its sign, and span 0.13 eV (8% of ωB97M-V's).", "of_which_eV": {"zero-point": -0.28, "spin–orbit": 0.0}}, {"dissociative attachment": "e⁻ + AsH2(vinyl) → AsH(vinyl) + H⁻", "eV": {"ωB97M-V": 2.18, "PBE0-D3(BJ)": 2.25, "r²SCAN-D4": 2.14, "B2GP-PLYP-D3(BJ)": 2.38, "CCSD(T)": 2.24}, "agreement": "They agree on its sign, and span 0.24 eV (11% of ωB97M-V's).", "of_which_eV": {"zero-point": -0.25, "spin–orbit": 0.0}}, {"ion pair": "e⁻ + AsH2(vinyl) → AsH(vinyl)⁺ + H⁻ + e⁻", "eV": {"ωB97M-V": 10.26, "PBE0-D3(BJ)": 10.43, "r²SCAN-D4": 10.43, "B2GP-PLYP-D3(BJ)": 10.42, "CCSD(T)": 10.39}, "agreement": "They agree on its sign, and span 0.17 eV (2% of ωB97M-V's).", "of_which_eV": {"zero-point": -0.23, "spin–orbit": 0.0}}]}, {"parts": [{"species": "AsH2", "name": "arsenic dihydride", "spins": {"AsH2": "doublet", "AsH2⁺": "singlet", "AsH2⁻": "singlet"}, "in_ωB97M-V_eV": {"adiabatic ionisation energy": 9.31, "adiabatic electron affinity": 1.19}}, {"species": "C2H3", "name": "vinyl radical", "spins": {"C2H3": "doublet", "C2H3⁺": "singlet", "C2H3⁻": "singlet"}, "in_ωB97M-V_eV": {"adiabatic ionisation energy": 8.45, "adiabatic electron affinity": 0.7}}], "thresholds": [{"bond dissociation energy at 0 K": "AsH2(vinyl) → AsH2 + C2H3", "eV": {"ωB97M-V": 3.02, "PBE0-D3(BJ)": 2.99, "r²SCAN-D4": 2.81, "B2GP-PLYP-D3(BJ)": 3.02, "CCSD(T)": 3.0}, "agreement": "They agree on its sign, and span 0.21 eV (7% of ωB97M-V's).", "of_which_eV": {"zero-point": -0.25, "spin–orbit": 0.0}}, {"dissociative ionisation": "e⁻ + AsH2(vinyl) → AsH2⁺ + C2H3 + 2 e⁻", "eV": {"ωB97M-V": 12.33, "PBE0-D3(BJ)": 12.48, "r²SCAN-D4": 12.48, "B2GP-PLYP-D3(BJ)": 12.37, "CCSD(T)": 12.35}, "agreement": "They agree on its sign, and span 0.15 eV (1% of ωB97M-V's).", "of_which_eV": {"zero-point": -0.25, "spin–orbit": -0.01}, "dissociation_energy_of_AsH2(vinyl)⁺_into_these_in_ωB97M-V_eV": 3.53}, {"dissociative ionisation": "e⁻ + AsH2(vinyl) → AsH2 + C2H3⁺ + 2 e⁻", "eV": {"ωB97M-V": 11.48, "PBE0-D3(BJ)": 11.69, "r²SCAN-D4": 11.57, "B2GP-PLYP-D3(BJ)": 11.6, "CCSD(T)": 11.63}, "agreement": "They agree on its sign, and span 0.21 eV (2% of ωB97M-V's).", "of_which_eV": {"zero-point": -0.3, "spin–orbit": 0.0}, "dissociation_energy_of_AsH2(vinyl)⁺_into_these_in_ωB97M-V_eV": 2.67}, {"dissociative attachment": "e⁻ + AsH2(vinyl) → AsH2⁻ + C2H3", "eV": {"ωB97M-V": 1.84, "PBE0-D3(BJ)": 1.82, "r²SCAN-D4": 1.65, "B2GP-PLYP-D3(BJ)": 1.9, "CCSD(T)": 1.78}, "agreement": "They agree on its sign, and span 0.25 eV (14% of ωB97M-V's).", "of_which_eV": {"zero-point": -0.27, "spin–orbit": 0.0}}, {"dissociative attachment": "e⁻ + AsH2(vinyl) → AsH2 + C2H3⁻", "eV": {"ωB97M-V": 2.32, "PBE0-D3(BJ)": 2.47, "r²SCAN-D4": 2.35, "B2GP-PLYP-D3(BJ)": 2.42, "CCSD(T)": 2.34}, "agreement": "They agree on its sign, and span 0.15 eV (6% of ωB97M-V's).", "of_which_eV": {"zero-point": -0.27, "spin–orbit": 0.0}}, {"ion pair": "e⁻ + AsH2(vinyl) → AsH2⁻ + C2H3⁺ + e⁻", "eV": {"ωB97M-V": 10.29, "PBE0-D3(BJ)": 10.52, "r²SCAN-D4": 10.41, "B2GP-PLYP-D3(BJ)": 10.47, "CCSD(T)": 10.41}, "agreement": "They agree on its sign, and span 0.23 eV (2% of ωB97M-V's).", "of_which_eV": {"zero-point": -0.32, "spin–orbit": 0.0}}]}], "notes": ["In ωB97M-V the lowest dissociative ionisation here is e⁻ + AsH2(vinyl) → AsH(vinyl)⁺ + H + 2 e⁻, at 11.02 eV. It's the lowest in the other methods too.", "In ωB97M-V the lowest dissociative attachment here is e⁻ + AsH2(vinyl) → AsH(vinyl)⁻ + H, at 1.72 eV. It's the lowest in the other methods too."]}, "structures": [{"species": "AsH2(vinyl)", "spin": "singlet", "in_ωB97X-D3(BJ)": {"parts": [{"part": "As", "count": 1, "Hirshfeld_charge_e": 0.11}, {"part": "H", "count": 2, "distances_Å": {"As–H": 1.52}, "Hirshfeld_charge_e": -0.02}, {"part": "vinyl", "count": 1, "distances_Å": {"As–C": 1.942}, "Hirshfeld_charge_e": -0.08}], "angles_degrees": {"C–As–H": [96], "H–As–H": [92]}, "zero_point_energy_eV": 1.594, "harmonic_wavenumbers_cm⁻¹": "132 293 504 609 761 824 1014 1019 1038 1043 1293 1443 1699 2240 2242 3145 3188 3230", "atoms_Å": "As 0.000 0.000 0.000; H -1.043 -1.010 0.449; H -0.478 1.029 1.012; C 2.651 -0.891 0.549; C 1.451 -0.702 1.083; H 3.480 -1.284 1.132; H 2.853 -0.659 -0.493; H 1.274 -0.942 2.127"}}, {"species": "AsH2(vinyl)⁺", "spin": "doublet", "⟨S²⟩_in_ωB97M-V": 0.76, "starts_relaxed": {"by the learned potential": 26, "by DFT": 7}, "in_ωB97X-D3(BJ)": {"parts": [{"part": "As", "count": 1, "Hirshfeld_charge_e": 0.54, "Hirshfeld_spin": 0.65}, {"part": "H", "count": 2, "distances_Å": {"As–H": 1.495}, "Hirshfeld_charge_e": 0.09, "Hirshfeld_spin": 0.04}, {"part": "vinyl", "count": 1, "distances_Å": {"As–C": 1.857}, "Hirshfeld_charge_e": 0.28, "Hirshfeld_spin": 0.26}], "angles_degrees": {"C–As–H": [111, 112], "H–As–H": [110]}, "zero_point_energy_eV": 1.587, "harmonic_wavenumbers_cm⁻¹": "225 291 454 598 638 704 930 978 1036 1063 1290 1415 1594 2346 2385 3165 3221 3262", "atoms_Å": "As 0.000 0.000 0.000; H -0.453 -0.884 -1.118; H -1.085 0.115 1.022; C 2.444 -1.341 -0.013; C 1.591 -0.617 0.732; H 3.366 -1.716 0.421; H 2.250 -1.595 -1.050; H 1.812 -0.307 1.748"}}], "run_times": ["ωB97X-D3(BJ) relaxations of a neutral species, with its vibrations, and its single points in four functionals and with spin–orbit coupling, and its ions at that structure, its Hartree–Fock orbitals and its dipole in small fields, in PySCF, 5 runs (1 to 8 atoms): 6 to 386 s each on 4 vCPUs (AMD EPYC).", "CCSD(T) in a quadruple-zeta basis, in PySCF, 14 runs (1 to 8 atoms): 4 to 303 s each on 4 vCPUs (AMD EPYC, Intel Xeon).", "search over the ions' shapes, conformers and spins, with the learned potential OrbMol-v2, 4 runs (3 to 8 atoms): 16 to 47 s each on 4 vCPUs (AMD EPYC).", "ωB97X-D3(BJ) relaxations of a cation, with its vibrations, and its single points in four functionals and with spin–orbit coupling, in PySCF, 5 runs (1 to 8 atoms): 4 to 481 s each on 4 vCPUs (AMD EPYC, Intel Xeon).", "ωB97X-D3(BJ) relaxations of an anion, in PySCF (8 atoms): 287 s on 4 vCPUs (Intel Xeon).", "search over shapes, conformers and spins, with the learned potential OrbMol-v2 (7 atoms): 24 s on 4 vCPUs (AMD EPYC).", "ωB97X-D3(BJ) relaxations of an anion, with its vibrations, and its single points in four functionals and with spin–orbit coupling, in PySCF, 4 runs (1 to 7 atoms): 4 to 379 s each on 4 vCPUs (AMD EPYC)."]}